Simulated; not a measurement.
{"formula": "Gd2Co3Ge5", "space_group": "C2/c", "property": "magnetic ground state among collinear orders", "method": {"name": "r²SCAN", "program": "dft", "known_error": "On metals of V to Ni other than oxides and halides in our tests, it told rightly whether a magnet has a net moment or is an antiferromagnet in 82 of 96, made strong magnets' net moments 14% too large on average, and gave moments to 13 of 22 that have no magnetic order. Its competing phases and elements may have used any of our builds. Put on one zero, their energies agreed within 0.13 meV per atom in nine of ten, but about one magnetic run in fifty ended in another state."}, "notes": ["The moments are spins alone, and a site's is that within a sphere whose radius is about 0.4 of its atom's shortest bond.", "A label such as Co1 counts that element's sites, in the structure's order.", "Plain r²SCAN's moments in the antiferromagnetic metals that we tested were about right where the measured ones are large, but 1 to 2 μB too high where those are about 2 μB or less. Plain r²SCAN also gives moments, small or large, to many metals that have no magnetic order."], "caution": "Some of these results are doubtful; see the notes after them.", "structure": {"cell": {"a": 11.023, "b": 11.818, "c": 5.735, "beta": 119.43}, "sites": [["Gd", "8f", 0.2352, 0.1364, 0.2343], ["Co", "4e", 0, 0.5051, 0.25], ["Co", "8f", 0.0988, 0.1386, 0.6216], ["Ge", "4e", 0, 0.0093, 0.25], ["Ge", "4e", 0, 0.267, 0.25], ["Ge", "4e", 0, 0.7185, 0.25], ["Ge", "8f", 0.1656, 0.4054, 0.1706]], "relaxed_in": "r²SCAN", "starting_structure": "a calculated one from the Open Quantum Materials Database"}, "values": {"magnetic_order": "antiferromagnetic", "kind_of_order_is_decided_in_this_method": false, "net_moment_μB_per_formula_unit": 0.0, "site_moments_μB": {"Gd": [7.05, -7.05], "Co1": [1.02, -1.02], "Co2": [0.31, -0.31]}, "list_of_orders": [{"order": "the ground state's order (spins opposed in none of the Co1–Co1 pairs at 2.89 Å, all of the Gd–Gd pairs at 3.94 Å and none at 4.29 Å)", "energy_meV_per_magnetic_atom": -3.2}, {"order": "spins opposed in none of the Co1–Co1 pairs at 2.89 Å, none of the Gd–Gd pairs at 3.94 Å and all at 4.29 Å", "energy_meV_per_magnetic_atom": -1.9}, {"order": "spins opposed in none of the Co1–Co1 pairs at 2.89 Å, half of the Gd–Gd pairs at 3.94 Å and half at 4.29 Å", "energy_meV_per_magnetic_atom": -1.5}, {"order": "parallel spins", "energy_meV_per_magnetic_atom": 0}, {"order": "spins opposed in all of the Co1–Co1 pairs at 2.89 Å, none of the Gd–Gd pairs at 3.94 Å and all at 4.29 Å", "energy_meV_per_magnetic_atom": 21}]}, "ground_state": {"method": "r²SCAN", "program": "dft", "energy_above_hull_meV_per_atom": 0}, "notes_on_the_results": {"notes": ["By their coarse meshes of k-points, the list's energies can be several meV off.", "The magnetic order is undecided, since the lowest states are too close to rank with confidence. One of them has a net moment of 8.0 μB per formula unit, and the values are for another. Co spins are parallel out to 5.74 Å, and opposed in all of the Co1–Co1 pairs at 7.52 Å and in all at 7.71 Å. Gd spins are opposed in all of the Gd–Gd pairs at 3.92 Å and in all at 3.95 Å. That leaves out the Co atoms with smaller moments. The spins form (010) layers 1.6 to 2.7 Å apart, three up and three down.", "This is the lowest state found from 24 collinear starts. The list's distances and energies, per magnetic atom, are from rougher runs with fewer k-points, on the structure relaxed from parallel spins. With the two compared states relaxed and with the full k-points, this state lies 9.0 meV per magnetic atom below parallel spins. The list leaves out further states, from −1.4 up. The atoms that count as magnetic here are all of the Gd and 1/3 of the Co."]}}